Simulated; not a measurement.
{"series": "Exchange of hydroxide, oxide or water for C₂H₅NO₂, to give M(VI) with 1 × acetohydroxamate, at a net charge of 0", "what_changes": "the element M", "about": "These values are gathered from the members' own records, and the series may have further members that aren't given here. A pair of members is compared in the methods that have both. The methods disagree on it if two put it in opposite orders, each by more than any stated margin, and it's otherwise too close to tell if one is within that margin. Signs are counted likewise. A percentage is null where the mean size is within the margin. Agreement between methods doesn't show that they're right.", "quantities": [{"quantity": "log₁₀ K of exchange, with 12 outer waters", "methods_and_checks": ["Single points in def2-TZVPD and SMD water, with any CCSD(T) in a local approximation (DLPNO) and near its basis limit, on B3LYP-D4's structures and vibrations of the lowest forms that a learned potential proposed, at 25 °C. Any CCSD(T) has ωB97M-V's outer waters. All methods share their arrangements, which scatter by about 6 kJ/mol a solute, so small differences between members may be chance. We found too few measured constants of this sort to check it. As a rough guide, this is the check of our binding constants. Against 553 binding constants that were measured, or follow from measured constants, ωB97M-V's values with 12 outer waters were 2.5 powers of ten off on average (50% of their mean size), with a mean error of +1.8.", "The local approximation can err more for a metal's oxo ions than for other species. On seven such reactions it was within 0.04 eV of canonical CCSD(T) for four, and off by 1.0, 2.2 and 2.3 powers of ten for the rest, the last being for HMnO₄'s pKa with no outer waters, which it puts at −2.0 against the canonical −4.3 (about 50% off)."], "members": [{"member": "Mo", "note": "[MoO₂(OH)₂(H₂O)] + C₂H₅NO₂ ⇌ [MoO₂(C₂H₄NO₂)(OH)(H₂O)] + H₂O.", "ωB97M-V": 8.7, "PBE0-D3(BJ)": 7.7, "r²SCAN-D4": 9.8}, {"member": "W", "note": "[WO₂(OH)₂(H₂O)₂] + C₂H₅NO₂ ⇌ [WO₂(C₂H₄NO₂)(OH)(H₂O)] + 2 H₂O.", "ωB97M-V": 6.1, "PBE0-D3(BJ)": 7.2, "r²SCAN-D4": 6.3, "CCSD(T)": 7.4}]}, {"quantity": "log₁₀ K of exchange, with no outer waters", "methods_and_checks": ["Single points in def2-TZVPD and SMD water, with any CCSD(T) in a local approximation (DLPNO) and near its basis limit, on B3LYP-D4's structures and vibrations of the lowest forms that a learned potential proposed, at 25 °C. Each species' form was chosen by ωB97M-V, allowing for outer waters, and so needn't be its lowest without them, or in another method. We found too few measured constants of this sort to check it. As a rough guide, this is the check of our binding constants. Against 553 binding constants that were measured, or follow from measured constants, ωB97M-V's values with no outer waters were 9.3 powers of ten off on average (185% of their mean size), with a mean error of +9.3.", "The local approximation can err more for a metal's oxo ions than for other species. On seven such reactions it was within 0.04 eV of canonical CCSD(T) for four, and off by 1.0, 2.2 and 2.3 powers of ten for the rest, the last being for HMnO₄'s pKa with no outer waters, which it puts at −2.0 against the canonical −4.3 (about 50% off)."], "members": [{"member": "Mo", "note": "[MoO₂(OH)₂(H₂O)] + C₂H₅NO₂ ⇌ [MoO₂(C₂H₄NO₂)(OH)(H₂O)] + H₂O.", "ωB97M-V": 6.4, "PBE0-D3(BJ)": 6.1, "r²SCAN-D4": 7.2, "LC-ωPBE-D3(BJ)": 6.7}, {"member": "W", "note": "[WO₂(OH)₂(H₂O)₂] + C₂H₅NO₂ ⇌ [WO₂(C₂H₄NO₂)(OH)(H₂O)] + 2 H₂O.", "ωB97M-V": 7.7, "PBE0-D3(BJ)": 8.0, "r²SCAN-D4": 7.7, "LC-ωPBE-D3(BJ)": 8.3, "CCSD(T)": 8.9}]}, {"quantity": "the product's shortest bond from the centre to that ligand, in Å", "methods_and_checks": ["B3LYP-D4 in C-PCM water, with no outer waters. Each species' form was chosen by ωB97M-V, allowing for outer waters, and so needn't be its lowest without them, or in another method."], "members": [{"member": "Mo", "note": "In [MoO₂(C₂H₄NO₂)(OH)(H₂O)].", "B3LYP-D4": 2.035}, {"member": "W", "note": "In [WO₂(C₂H₄NO₂)(OH)(H₂O)].", "B3LYP-D4": 2.044}]}]}